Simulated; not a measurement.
{"formula": "ZrMo2", "space_group": "Fd-3m", "property": "relaxed structure and ground state", "method": {"name": "PBE+D3", "program": "dft", "in_general": "The crystal is relaxed with density functional theory in a plane-wave PAW code, using PBE+D3, with spin. That is PBE, a GGA functional, with the D3(BJ) correction for dispersion forces. DFT starts from a learned potential's guess (PET-MAD or PET-OMat) where that lies near the starting structure, and from the starting structure too where the guess goes far. A few collinear magnetic orders are tried wherever a moment survives, and the relaxation keeps the starting symmetry unless such an order lowers it. All this is at 0 K, for perfectly ordered crystals, without zero-point energy, spin–orbit coupling or a Hubbard U."}, "values": {"volume_Å3_per_atom": 17.83, "density_g_per_cm3": 8.79, "formation_energy_eV_per_atom": -0.117, "band_gap_eV": 0.0, "magnetic_order": "none"}, "structure": {"origin_choice": 2, "cell": {"a": 7.536}, "sites": [["Zr", "8a", 0.125, 0.125, 0.125], ["Mo", "16d", 0.5, 0.5, 0.5]], "relaxed_in": "PBE+D3", "starting_structure": "a measured one from the Crystallography Open Database", "before_relaxation": {"space_group": "Fd-3m", "origin_choice": 2, "cell": {"a": 7.587}, "sites": [["Zr", "8a", 0.125, 0.125, 0.125], ["Mo", "16d", 0.5, 0.5, 0.5]]}}, "measured": ["Measured at an unlisted temperature: a = 7.587 Å (Rapp, Journal of the Less-Common Metals 21, 27, 1970; COD 1522745). The relaxed volume is 2.0% smaller."], "notes_on_the_results": {"notes": ["Relaxed ZrMo₂: space group Fd-3m, 6 atoms in the primitive cell, 17.83 Å³ per atom, 8.79 g/cm³", "Neighbours: Zr has 12 Mo at 3.12 Å and 4 Zr at 3.26 Å. Mo has 6 Mo at 2.66 Å and 6 Zr at 3.12 Å [icosahedron].", "Formation energy: −0.117 eV per atom, from hcp Zr (space group P6_3/mmc) and bcc Mo (space group Im-3m).", "Magnetism: no moments. No lower state came from starting with parallel spins.", "Band gap (PBE+D3): none, so it is a metal. The density of states at the Fermi level, averaged over about 0.1 eV, is 0.54 per eV per atom."]}, "run_times": {"this_calculation": ["PBE+D3 single point, 5 runs (6 atoms): from 1 s (7×7×7 k-mesh, light settings) to 4 s (7×7×7 k-mesh, spin-polarised, light settings) on 4 vCPUs, summing to 14 s.", "PBE+D3 relaxation (6 atoms, 7×7×7 k-mesh, 5 steps): 9 s on 4 vCPUs (Intel Xeon).", "PBE+D3 single point with band energies (6 atoms, 432 k-points, bands at 83 k-points): 4 s on 4 vCPUs (AMD EPYC).", "s-dftd3, D3 dispersion energies at several volumes (6 atoms): 2 s on 4 vCPUs (AMD EPYC).", "Together these used 1.9 vCPU-minutes."]}}